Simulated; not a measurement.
{"formula": "Ba2YBiO6", "space_group": "Fm-3m", "property": "Seebeck coefficient against doping and temperature", "of": {"carriers": "electrons"}, "method": {"name": "Boltzmann equation at a constant relaxation time, on r²SCAN's bands with spin–orbit coupling", "program": "The DFT code and BoltzTraP2 26.3.1"}, "notes": ["BoltzTraP2 interpolated the bands from 82 k-points that symmetry leaves distinct, and misses further points near the edges by about 1 meV.", "Each mass is that of one parabolic band with as many electrons and the same conductivity or Seebeck coefficient.", "While one sign of carrier conducts, the coefficient depends on how the relaxation time changes with energy, and not on its length. The second set of values has scattering in proportion to the density of states, which in doped crystals missed measurements by more, nearly always falling short, and sometimes had the wrong sign.", "The highest power factor is sought among the dopings of 10¹⁷ to 10²¹ per cm³ that give the coefficient the carriers' own sign, and leave the Fermi level within 0.5 eV of the gap.", "Doping only moves the Fermi level in the static crystal's bands, which is crude at 10²¹ per cm³. Phonon drag and polarons are left out, and whether the crystal can be so doped or so heated isn't calculated.", "The remaining notes are on the crystal's structure and ground state.", "A real form can lie above another if it is made at high pressure or temperature. DFT can also misrank two forms, as r²SCAN puts rutile above anatase, and hcp Co above bcc.", "The gap in r²SCAN is typically 20 to 30% too narrow, by our tests."], "caution": "Some of these results are doubtful; see the notes after them.", "values": {"net_doping_per_cm3": [1e+18, 1e+19, 1e+20, 1e+21], "seebeck_coefficient_microvolt_per_K": {"300 K": [-512, -317, -142, -39], "600 K": [-610, -412, -222, -75], "900 K": [-665, -467, -273, -106]}, "seebeck_coefficient_with_scattering_by_density_of_states_microvolt_per_K": {"300 K": [-449, -256, -96, -13], "600 K": [-547, -350, -166, -29], "900 K": [-601, -404, -212, -50]}, "conductivity_over_relaxation_time_1e18_per_ohm_m_s": {"300 K": [0.054, 0.54, 5.3, 44], "600 K": [0.051, 0.51, 5.0, 42], "900 K": [0.047, 0.47, 4.6, 38]}, "fermi_level_above_the_conduction_band_bottom_eV": {"300 K": [-0.09, -0.02, 0.06, 0.27], "600 K": [-0.23, -0.11, 0.02, 0.26], "900 K": [-0.4, -0.23, -0.04, 0.23]}, "conductivity_mass_in_electron_masses": {"300 K": [0.52, 0.52, 0.53, 0.65], "600 K": [0.55, 0.56, 0.57, 0.68], "900 K": [0.6, 0.6, 0.62, 0.73]}, "seebeck_mass_in_electron_masses": {"300 K": [1.2, 1.2, 1.2, 1.3], "600 K": [1.2, 1.2, 1.2, 1.3], "900 K": [1.3, 1.3, 1.3, 1.3]}, "highest_power_factor_over_relaxation_time_1e10_W_per_m_K2_s": {"300 K": 11, "600 K": 29, "900 K": 48}, "doping_at_that_power_factor_per_cm3": {"300 K": 1e+20, "600 K": 3e+20, "900 K": 5e+20}, "seebeck_coefficient_at_that_power_factor_microvolt_per_K": {"300 K": -123, "600 K": -139, "900 K": -153}, "gap_of_these_bands_eV": 2.85}, "structure": {"cell": {"a": 8.604}, "sites": [["Ba", "8c", 0.25, 0.25, 0.25], ["Y", "4a", 0, 0, 0], ["Bi", "4b", 0.5, 0.5, 0.5], ["O", "24e", 0.2571, 0, 0]], "relaxed_in": "r²SCAN", "starting_structure": "a measured one from the Crystallography Open Database"}, "ground_state": {"method": "r²SCAN", "program": "dft", "energy_above_hull_meV_per_atom": 7, "magnetic_order": "none"}, "notes_on_the_results": {"notes": ["The bands have a gap of 2.85 eV, against a gap of 2.81 eV without spin–orbit coupling.", "Within 0.3 eV of their bottom, the conduction bands have minima at X (3 valleys) and at Γ (one valley, 0.04 eV higher). Valleys with a barrier of under 15 meV between them count as one.", "The remaining notes are on the crystal's structure and ground state.", "The crystal lies 7 meV per atom above another structure of this formula, one built by analogy with a form of Ba₂TbBiO₆, in space group C2/m."], "on_the_method": {"known_error": "In our only tests with gaps over 1 eV in r²SCAN, on three oxides and TiCoSb, whose gaps reach 2.2 eV, it fell short of all 14 measured coefficients, typically by a third."}}, "run_times": {"this_property": ["r²SCAN+SOC single point with band energies (10 atoms, 4×4×4 k-mesh, bands at 16 k-points): 18 s on 4 vCPUs (AMD EPYC).", "r²SCAN+SOC single point with band energies, 2 runs (10 atoms, 4×4×4 k-mesh): 9 s (bands at 26 k-points) and 14 s (bands at 68 k-points) on 16 vCPUs (AMD EPYC).", "BoltzTraP2, band interpolation and Boltzmann transport (10 atoms, 10 bands, 82 irreducible k-points): 5 s on 4 vCPUs (Intel Xeon).", "BoltzTraP2, band interpolation and search for valleys (10 atoms, 10 bands, 82 irreducible k-points): 2 s on 4 vCPUs (Intel Xeon).", "Together these used 7.8 vCPU-minutes."]}}